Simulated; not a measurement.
{"formula": "AuSn4Se2S", "space_group": "P2/m", "property": "orbital make-up of the electronic states", "method": {"name": "r²SCAN+rVV10, with Löwdin's projections of the states", "program": "our DFT code", "known_error": "In our tests on 61 crystals, our DFT code and VASP agreed within 0.05 eV on a centre and 1 point on a share nine times in ten, but another choice of orbitals often changes a share by 10 to 60% of itself, and typically moves a centre by 0.1 eV, or by 0.3 for an early metal's d and 0.7 for a metal's p."}, "notes": ["Our DFT code projects the states on free atoms' orbitals, made orthogonal by Löwdin's method, and our own script averages over energy, so counts and shares are approximate.", "A shell's centre is the mean energy of the middle 80% of its filled states, over all its element's atoms, and its marks are the means around their 10% and 90% points. Its count includes its share of the bonds, so a formally empty shell has one too.", "Energies are from the Fermi level, and states are counted down to −12 eV, or −17 for Sn 5s, Sn 5p, Se 4p and S 3p. A shell may have gaps between its marks, so its centre is a mean and needn't be a level. Weight in a distant band can pull a mark far out, and the centre too.", "Densities of states are of both spins, and are converged to about 5%, except beside narrow peaks and in dips. Those at the Fermi level are averaged over about 0.1 eV, so beside a steep edge they take in its tail.", "The rest of the states lies in shells that aren't named, such as most elements' outer s, or in no orbital, as between the atoms. Most metals' empty p shells aren't projected on, so their neighbours' counts and shares take in part of that weight.", "These states are calculated without spin–orbit coupling, which would split Au 5d, Se 4p and Sn 5p."], "structure": {"cell": {"a": 7.141, "b": 3.993, "c": 7.195, "beta": 107.92}, "sites": [["Au", "1a", 0, 0, 0], ["Sn", "2m", 0.234, 0, 0.7513], ["Sn", "2n", 0.2311, 0.5, 0.2411], ["Se", "1e", 0.5, 0.5, 0], ["Se", "1g", 0.5, 0, 0.5], ["S", "1f", 0, 0.5, 0.5]], "relaxed_in": "r²SCAN+rVV10", "starting_structure": "a calculated one from the Alexandria database"}, "values": {"filled_shells": {"Au 5d": {"electrons_per_atom": 9.6, "centre_eV": -5.26, "lower_mark_eV": -6.4, "upper_mark_eV": -4.1}, "Sn 5s": {"electrons_per_atom": 1.8, "centre_eV": -6.63, "lower_mark_eV": -9.7, "upper_mark_eV": -1.5}, "Sn 5p": {"electrons_per_atom": 2.0, "centre_eV": null, "lower_mark_eV": null, "upper_mark_eV": -0.8}, "Se 4p": {"electrons_per_atom": 4.4, "centre_eV": -3.72, "lower_mark_eV": -7.1, "upper_mark_eV": -1.6}, "S 3p": {"electrons_per_atom": 4.6, "centre_eV": -4.11, "lower_mark_eV": -7.5, "upper_mark_eV": -1.7}}, "states_at_the_fermi_level_per_eV_per_atom": 0.3, "mean_states_per_eV_per_atom_in_ranges_from_the_fermi_level": {"−1.5 to 0 eV": 0.31, "−0.3 to 0 eV": 0.3, "0 to 0.3 eV": 0.36, "0 to 1.5 eV": 0.41}, "shares_at_the_fermi_level_percent": {"Sn 5p": 61, "Se 4p": 14, "Sn 5s": 10, "S 3p": 5, "Au 5d": 2, "the rest": 9}, "states_at_the_fermi_level_per_eV_per_atom_of_its_element": {"Au 5d": 0.043, "Sn 5s": 0.057, "Sn 5p": 0.36, "Se 4p": 0.16, "S 3p": 0.11}}, "ground_state": {"method": "r²SCAN+rVV10", "program": "our DFT code", "energy_above_hull_meV_per_atom": 77, "magnetic_order": "none"}, "notes_on_the_results": {"notes": ["Part of Sn 5p lies far down, among the s bands, which pull its lower mark down to −11.4 eV, and can pull its centre too, which comes out at −4.27 eV, so neither is given as a value.", "Within 1.5 eV of the Fermi level the density of states, per eV and atom and averaged over about 0.1 eV, is highest (0.55) at +1.00 eV. Within 1.5 eV of the Fermi level it is lowest (0.24) at −0.65 eV."]}, "run_times": {"this_property": ["Our DFT code, r²SCAN+rVV10 single point with density of states (8 atoms, 270 k-points, 1,700-point k-mesh for the density of states): 41 s on 16 vCPUs (AMD EPYC)."]}}